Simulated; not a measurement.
{"step": "CH2OH* → CHOH* + H*", "face": "tetragonal MoSi₂(110)", "about": "Part of a network of reactions for the thermal atomic layer deposition of MoSi2 on itself. The slab was cut from the crystal at rev-vdW-DF2's lattice (a = 3.215, c = 7.867 Å), and is 6.8 Å thick, with its lowest 50% of atoms held and Mo and Si outermost. In rev-vdW-DF2 its surface energy is 8% above that of the lowest face that was tried, (112), at chemical potentials midway between those of the film's equilibria with its two neighbouring solids. In rev-vdW-DF2's tests of this slab with Cl, CO and an adatom, a finer k-mesh than the energies' moved an energy of adsorption by up to 0.005 eV (0.2%), a wider cell (where the site was the same) by 0.007 eV (0.3%), and more held layers by 0.04 eV (2.1%), where the percentages are of those energies' mean size. The film is taken to be this form of the crystal, though it may grow in another, or be amorphous.", "method": "Plane-wave PAW DFT in our DFT code. rev-vdW-DF2 made the structures and vibrations, from starts that learned potentials proposed, and r²SCAN+rVV10, optB88-vdW and RPBE are single points on those structures. optB88-vdW is close kin to rev-vdW-DF2, so their agreement shows little, and RPBE has no dispersion, so it binds large fragments too weakly. A star marks what is adsorbed. Each fragment is alone in its cell on a clean face, where a film that grows is crowded and rough. Energies are electronic, with no zero-point energy unless they say so. The slab is Mo28Si56, with its lowest 42 atoms held, in a cell of 1.25 nm² by 22.5 Å, with a dipole correction. Its k-mesh is 2×2 shifted for structures and 3×3 for energies, which are extrapolated from a Gaussian smearing of 0.2 eV. Each energy had a search for lower electronic states. rev-vdW-DF2's also tested for a magnet, and the other methods have spin only where it found one. Wavenumbers are with the slab held still, so by the reduced mass the stretch of a bond to one of its atoms is too low, by up to about half where that atom is much the lighter. Reactants and products are each at their lowest found, and apart, from runs that aren't among those timed here. Atoms count as bonded within 1.22 times the sum of their covalent radii plus 0.1 Å, and hollows of different stacking aren't told apart.", "search": "The learned potential PET-MAD began 18 scans and 40 guesses with the bonds half made, and refined the lowest, which it also tried at 24 other places. Another learned potential climbed from 32 copies of the lowest tops. DFT tried 4 of the lowest paths, and a lower one may exist. Moves between sites and conformers are taken to be faster than the step. One calculator jumped between all these structures, which is the likely cause of any warning on its trajectory's energy.", "known_errors": ["Against 15 barriers of small molecules on Ru, Rh, Ir and NiAl, derived from measurements (three are those of functionals that match molecular beams, one of them RPBE), the mean absolute error was 0.41 eV (46% of the mean size) in rev-vdW-DF2, 0.50 (55%) in r²SCAN+rVV10, 0.35 (39%) in optB88-vdW and 0.16 (18%) in RPBE. On average rev-vdW-DF2 put the 7 from the gas 0.56 eV (77%) too low, the 5 splittings on the surface 0.29 eV (31%) too low and the 3 recombinations 0.28 eV (22%) too high. In rev-vdW-DF2, 29 differences between them of over 0.2 eV (0.87 on average) were 58% off, and 86% had the right sign. So rev-vdW-DF2 missed our pass mark (0.2 eV and 25%, with differences under 50% off and 85% right in sign). RPBE met it. Trends between faces are barely tested. No measured case had a halogen, a precursor or a large ligand, or was on Mo or a silicide.", "A random 162 steps were searched again on PET-MAD alone, about three times as hard and from another seed. In rev-vdW-DF2 its top was over 0.1 eV lower (about 14% of a typical barrier) in 24, and that much higher in 11. Only 10 of the lower ones were converged saddles that lead to the products, and those were at most 0.5 eV lower.", "As a test of the program alone, VASP made r²SCAN+rVV10 single points on the same structures for 1099 steps of smaller fragments without spin. Its barriers differed from our DFT code's by a mean 0.004 eV (0.6% of their mean size), and by at most 0.03."], "outcome": "The top is a saddle that was converged on DFT's forces, with a negative curvature along its mode. DFT relaxations from its two sides gave the structures before and after it. Those could stop at 0.05 eV/Å, so either may be a shelf and no true minimum.", "top_above_the_reactants_eV": {"rev-vdW-DF2": 0.73, "r²SCAN+rVV10": 0.8, "optB88-vdW": 0.86, "RPBE": 0.73, "range": "0.13 eV, 17% of their mean size (0.13 eV without RPBE)"}, "reaction_energy_eV": {"rev-vdW-DF2": 0.19, "r²SCAN+rVV10": 0.15, "optB88-vdW": 0.26, "RPBE": 0.35, "range": "0.20 eV, 84% of their mean size (0.11 eV without RPBE)", "signs": "agree"}, "rates": {"about": "By transition-state theory, at kT/h over the highest in free energy of the top and the two sides, with no tunnelling, diffusion or count of equivalent paths. Where two fragments meet, a constant is per site, and is to be multiplied by both coverages. The adsorbate's atoms vibrate harmonically on a rigid slab, with imaginary modes and those under 50 cm⁻¹ raised to that, which understates the entropy of what is loosely bound.", "°C": [200, 300, 400], "forward": {"rev-vdW-DF2_zero_point_change_to_the_top_eV": -0.17, "rev-vdW-DF2_prefactor_over_the_top_at_300_°C_per_s": "2.9e+13", "log10_rate_constant_per_s": {"rev-vdW-DF2": [7.4, 8.5, 9.3], "r²SCAN+rVV10": [6.6, 7.9, 8.8], "optB88-vdW": [6.0, 7.4, 8.4], "RPBE": [7.5, 8.6, 9.4], "range": [1.5, 1.2, 1.0], "range_without_RPBE": [1.4, 1.1, 0.9]}}, "backward": {"rev-vdW-DF2_zero_point_change_to_the_top_eV": 0.01, "rev-vdW-DF2_prefactor_over_the_top_at_300_°C_per_s": "2.7e+13", "log10_rate_constant_per_s": {"rev-vdW-DF2": [7.5, 8.6, 9.3], "r²SCAN+rVV10": [6.4, 7.6, 8.5], "optB88-vdW": [6.9, 8.1, 8.9], "RPBE": [9.3, 10.0, 10.6], "range": [2.9, 2.4, 2.1], "range_without_RPBE": [1.1, 1.0, 0.8]}}}, "in_rev-vdW-DF2": {"apart": {"CH2OH*": "C to 1 Si; O to 1 Mo", "CHOH*": "C to 1 Mo and 2 Si; O to 1 Mo", "H*": "H to 1 Mo"}, "along_the_path": {"before": {"eV_against_the_top_on_the_structures_mesh": -0.33, "parting_C1–H2_Å": 1.18, "bonded": "C to 1 Mo; H to 1 Mo"}, "top": {"eV_against_the_top_on_the_structures_mesh": 0.0, "parting_C1–H2_Å": 1.79, "bonded": "C to 1 Mo; H to 1 Mo"}, "after": {"eV_against_the_top_on_the_structures_mesh": -0.07, "parting_C1–H2_Å": 2.37, "bonded": "C to 1 Mo; H to 1 Mo and 1 Si"}}, "at_the_top": {"bonds_to_the_slab_Å": {"C1–Mo(s)": [2.08], "H2–Mo(s)": [1.78]}, "own_bonds_Å": {"C1–H3": 1.1, "C1–O4": 1.33, "O4–H5": 0.99}, "bader_charge_e": -0.38, "bader_charges_e": {"C1": 0.34, "H2": -0.23, "H3": 0.04, "O4": -1.07, "H5": 0.54}, "work_function_eV": {"clean": 4.45, "with_it": 4.42}, "d_band_centre_of_the_bonded_atoms_when_clean_eV": -0.11, "largest_move_of_a_slab_atom_Å": 0.12, "wavenumbers_cm-1": "573i 61 95 189 293 500 539 623 935 1175 1200 1385 1628 2945 3345", "structure_Å": "C1 0.00 0.00 2.04; H2 -0.36 1.62 1.36; H3 -0.90 -0.23 2.65; O4 1.03 0.03 2.89; H5 1.86 0.21 2.40; Mo(s) -0.08 0.48 0.02"}}, "run_times": ["a search for a fragment's poses with the learned potential PET-MAD (89 atoms): 186 s on 16 vCPUs (AMD EPYC).", "a search for a step's saddles with the learned potential PET-MAD (89 atoms): 1,074 s on 16 vCPUs (Intel Xeon).", "rev-vdW-DF2 search for a saddle and its ends in our DFT code, with the learned potential PET-MAD choosing the steps, 2 runs (89 atoms): 1,050 to 1,145 s each on 16 vCPUs (Intel Xeon).", "rev-vdW-DF2 relaxation of a slab in our DFT code (84 atoms): 23 s on 16 vCPUs (AMD EPYC).", "rev-vdW-DF2 single point on a slab in our DFT code, with a search for lower electronic states, 3 runs (84 to 89 atoms): 35 to 497 s each on 16 vCPUs (AMD EPYC, Intel Xeon).", "r²SCAN+rVV10 single point on a slab in our DFT code, with a search for lower electronic states, 2 runs (84 to 89 atoms): 251 to 450 s each on 16 vCPUs (Intel Xeon).", "optB88-vdW single point on a slab in our DFT code, with a search for lower electronic states, 2 runs (84 to 89 atoms): 63 to 118 s each on 16 vCPUs (Intel Xeon).", "RPBE single point on a slab in our DFT code, with a search for lower electronic states, 2 runs (84 to 89 atoms): 25 to 101 s each on 16 vCPUs (AMD EPYC, Intel Xeon).", "searches for saddles and their ends with a learned potential, and not DFT (89 atoms): 32 s on one shared H100.", "rev-vdW-DF2 force constants of an adsorbate by finite differences in our DFT code (89 atoms): 328 s on 16 vCPUs (AMD EPYC)."]}